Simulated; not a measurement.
{"formula": "Na2Sn3Cl8", "space_group": "C2/m", "property": "spin–orbit splittings at the band edges", "method": {"name": "r²SCAN with spin–orbit coupling", "program": "dft", "known_error": "In our tests on 11 semiconductors with no atom heavier than tellurium, r²SCAN's split-off energies were typically 5% under the measured ones (in Carrier and Wei, arXiv:cond-mat/0403409), while its gaps are usually too narrow, and its spin splittings have had only one test against measurement (Sakano et al., arXiv:1205.3005)."}, "notes": ["The bands, and so the gap, were made self-consistent with spin–orbit coupling, with no atom moved.", "The crystal has an inversion, which with time reversal keeps every level twofold, so no band's spins are split.", "Coordinates of k are in the reciprocal axes of the conventional cell.", "The remaining notes are on the crystal's structure and ground state.", "The gap of a halide in r²SCAN+rVV10 is typically 25 to 35% too narrow, by our tests."], "caution": "The crystal's structure or ground state is in some doubt; see the notes after the results.", "values": {"r²SCAN_gap_without_the_coupling_eV": 3.06, "r²SCAN_gap_with_the_coupling_eV": 3.0, "valence_top_at": "zone-boundary point k = (1, 0, 0)", "conduction_bottom_at": "zone-boundary point k = (1, 0, 0)", "valence_spin_splitting_meV": 0, "valence_spin_splitting_coefficient_α_eV_Å": 0, "conduction_spin_splitting_meV": 0, "conduction_spin_splitting_coefficient_α_eV_Å": 0}, "structure": {"cell": {"a": 12.89, "b": 8.028, "c": 7.087, "beta": 92.14}, "sites": [["Na", "4i", 0.2793, 0, 0.9775], ["Sn", "2a", 0, 0, 0], ["Sn", "4h", 0, 0.247, 0.5], ["Cl", "4i", 0.1427, 0, 0.3077], ["Cl", "4i", 0.3902, 0, 0.646], ["Cl", "8j", 0.1311, 0.2381, 0.8322]], "relaxed_in": "r²SCAN+rVV10", "starting_structure": "a calculated one from the Alexandria database"}, "ground_state": {"method": "r²SCAN+rVV10", "program": "dft", "energy_above_hull_meV_per_atom": 81, "magnetic_order": "none"}, "notes_on_the_results": {"notes": ["Without the coupling, neither edge is a threefold level that lies clear of the other bands, so no split-off energy is given.", "The remaining notes are on the crystal's structure and ground state.", "The crystal's relaxation moved far from the starting structure."]}, "run_times": {"this_property": ["r²SCAN single point (13 atoms, 30 k-points): 10 s on 4 vCPUs (Intel Xeon).", "r²SCAN single point (13 atoms, 135 k-points): 13 s on 16 vCPUs (Intel Xeon).", "r²SCAN single point with band energies (13 atoms, 30 k-points, bands at 66 k-points): 12 s on 16 vCPUs (Intel Xeon).", "r²SCAN single point with band energies (13 atoms, 30 k-points, bands at 5 k-points): 12 s on 4 vCPUs (Intel Xeon).", "r²SCAN+SOC single point with band energies (13 atoms, 30 k-points, with a search for the band edges over many further k-points): 18 s on 16 vCPUs (Intel Xeon).", "Together these used 13 vCPU-minutes."]}}